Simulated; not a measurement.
{"formula": "Ag3MnO4", "space_group": "C2/m", "property": "Bader charges", "method": {"name": "r²SCAN+U (U = 1.7 eV on Mn), with Bader's analysis of the density", "program": "our DFT code", "known_error": "In our tests on over 100 crystals, our DFT code's and VASP's mean charges of an element differed by 0.01 e in the median, and by about 0.3 e at most, in perchlorates, where our DFT code's match a calculation with all the electrons."}, "notes": ["Sites are numbered by element in the order of the structure's list, and are given only where an element's atoms differ by 0.05 e or more.", "A Bader charge is not an oxidation state: in a salt it's usually smaller, and in an alloy it also counts how the atoms share the space.", "Our own script averages the atoms' charges, and gives any maximum of the density on a bond between two like atoms of a non-metal or metalloid to those atoms.", "Electrons between the atoms, as in an electride, count as an atom's unless the density has a maximum there.", "The remaining notes are on the crystal's structure and ground state.", "r²SCAN+U can choose the wrong magnetic order, or give one to a crystal that really has none."], "caution": "The crystal's structure or ground state is in some doubt; see the notes after the results.", "structure": {"cell": {"a": 6.577, "b": 10.604, "c": 2.938, "beta": 101.07}, "sites": [["Ag", "2a", 0, 0, 0], ["Ag", "4f", 0.25, 0.25, 0.5], ["Mn", "2b", 0, 0.5, 0], ["O", "4g", 0, 0.321, 0], ["O", "4i", 0.3057, 0, 0.4096]], "relaxed_in": "r²SCAN+U (U = 1.7 eV on Mn)", "starting_structure": "a calculated one from the Open Quantum Materials Database"}, "values": {"mean_charges_e": {"Ag": 0.72, "Mn": 2.0, "O": -1.04}, "charges_of_unlike_sites_e": {"Ag1": 0.6, "Ag2": 0.77, "O1": -0.99, "O2": -1.08}, "mean_basin_volumes_Å3": {"Ag": 17.0, "Mn": 6.8, "O": 10.7}}, "ground_state": {"method": "r²SCAN+U", "program": "our DFT code", "energy_above_hull_meV_per_atom": 65, "magnetic_order": "ferromagnetic"}, "notes_on_the_results": {"notes": ["The remaining notes are on the crystal's structure and ground state.", "The crystal's relaxation began in space group Cmmm with 8 atoms in the primitive cell, and didn't keep that symmetry.", "The crystal comes out as a metal with its U, which suits insulators: a U favours moments, and an order of charges or orbitals that would open a gap can be missed."]}, "run_times": {"this_property": ["Our DFT code, r²SCAN+U single point with Bader charges (32 atoms, 288 k-points, spin-polarised): 3.1 min on 16 vCPUs (AMD EPYC)."]}}